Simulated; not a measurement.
{"material": "amorphous SiO₂/largely crystalline HfO₂ with an oxide layer of 50% Ge and 50% Tl", "family": "dipole layers between amorphous silica and largely crystalline hafnia", "design": {"dopant": "Tl", "codopant": "Ge", "share": 50}, "added_cations_1e14_per_cm2": {"Ge": 3.63, "Tl": 3.63}, "method": "Learned potentials made this structure. NEP89 quenched the two films, and PET-MAD relaxed them, and then, with every mass set to 25 u, melted the middle of the stack at 5000 K, held it at 3200 K for 4.5 ps, cooled it to 1400 K in 9 ps and then to 100 K, and relaxed it. r²SCAN at 500 eV (PAW, Γ point, dipole correction) then relaxed it for up to 12 steps, towards 0.12 eV/Å. Atoms tagged 0 stayed where the potentials put them, and those tagged 2 moved as one body. The undoped stacks' and crystalline oxides' values were calculated beforehand in the DFT code, with the same PAW files. A threshold shift is the vacuum step of a blank, which is the same stack with a layer of HfO₂, less this stack's.", "check_against_measurements": "This method missed its check: for six elements, differences between mean shifts were 0.32 V off, where 0.25 was allowed and predicting no change gives 0.44. That supports a large change's direction, and not its size. The other quantities are unchecked. No measured shift was compared for Ge. No measured shift was compared for Tl.", "limits": "There is no silicon channel, gate metal or fixed charge, and the layer was put at the interface by hand. The potentials have no explicit long-range electrostatics. PET-MAD's energies favour large dipoles more than r²SCAN's do, so it probably exaggerates differences between layers. The slab's free faces can set its gap. The melt's height is fixed by an assumed volume for each oxide, which the added thickness mostly repeats.", "note": "This is one small glass. Its step scatters from glass to glass by 0.6 to 1.2 V, depending on the layer, so only the mean of many is a prediction. A state's shares are as the DFT code divides it among the atoms, and another division would give other shares.", "zero_of_the_shifts": "The blank only adds HfO₂ to HfO₂, which should shift nothing, yet its vacuum step lies 0.26 ± 0.05 V from that of the stack with no layer, for an unknown cause. So the zero of these shifts is unsure by about that much, and those from the blank were mostly more negative than the measured ones.", "threshold_shift_of_all_cells_V": {"mean": -0.809, "standard_error": 0.084, "cells": 128, "mean_from_the_stack_with_no_layer": -0.544}, "r2SCAN": {"vacuum_step_hafnia_less_silica_eV": -1.06, "slab_gap_eV": 3.692, "highest_filled_state_shares": {"O": 0.7, "Si": 0.04, "Hf": 0.0, "Ge": 0.0, "Tl": 0.25}, "lowest_empty_state_shares": {"O": 0.42, "Si": 0.01, "Hf": 0.09, "Ge": 0.08, "Tl": 0.39}, "threshold_shift_V": -0.863, "largest_force_left_eV_per_angstrom": 0.09, "dopants": {"Ge": {"effective_coordination_number": 4.2, "oxygen_bond_angstrom": 1.773, "share_of_its_oxygens_on_Si": 0.29, "share_of_its_oxygens_on_Hf": 0.71}, "Tl": {"effective_coordination_number": 4.69, "oxygen_bond_angstrom": 2.806, "share_of_its_oxygens_on_Si": 0.5, "share_of_its_oxygens_on_Hf": 0.7}}, "Si_O_Si_bridges": 43, "oxygens_on_one_Si": 10, "O_O_bonds": 0}, "structure_from_the_learned_potentials": {"cell_angstrom": [10.5, 10.5, 29.0], "elements": "O O O O O Si O Si O O O O Si O Si O Si O Si O O O O Si O Si Si Si O Si O O O Si O Si Si O Si Si O O Si O O Si O Si O O O O O O O Si Si O O O O Si O O O O O O Si O O Si O O O O Hf O Hf Hf Hf Hf O O O O O O O Hf O O O O O O Hf O Hf Hf O O O O O O Hf O O O O Hf O Hf O O O Hf O Hf O O O O Hf O O O O O Hf Hf Hf O O Hf Hf O O Hf O Hf Hf Hf Ge Ge O O O O O Tl Tl O O Ge Tl O O Tl Ge O", "tags": "111010001010100110011111111010010001111111010010001100111010000001000010112111222221212221211121221211112122112121212222221122122212111112112112111111111111111111", "positions_angstrom": [[3.815, 1.951, 10.198], [2.557, 7.862, 9.978], [5.908, 5.526, 11.848], [7.817, 4.798, 7.968], [9.691, 2.434, 12.342], [1.522, 1.25, 6.217], [5.402, 3.393, 7.711], [4.64, 0.647, 6.348], [6.008, 10.123, 12.805], [2.52, 8.545, 5.397], [4.271, 4.729, 9.758], [1.077, 5.396, 6.698], [4.362, 0.623, 9.408], [9.558, 6.74, 7.929], [8.636, 4.002, 6.812], [9.469, 0.755, 9.049], [4.4, 10.073, 13.148], [3.071, 0.876, 6.103], [10.462, 2.067, 8.571], [4.267, 9.841, 14.761], [3.681, 8.932, 12.256], [7.579, 6.929, 9.572], [4.564, 5.478, 18.129], [8.724, 7.25, 10.718], [0.235, 0.344, 11.205], [2.681, 7.755, 11.626], [6.604, 0.415, 11.504], [1.106, 8.886, 6.114], [8.123, 7.018, 12.204], [4.436, 5.568, 5.716], [0.708, 10.421, 5.654], [0.369, 2.757, 9.961], [4.964, 9.688, 5.715], [10.241, 6.297, 6.51], [1.336, 2.779, 5.612], [7.461, 2.044, 15.706], [4.423, 5.089, 11.344], [7.695, 1.648, 14.115], [3.416, 2.256, 11.756], [9.466, 10.244, 10.362], [3.45, 6.287, 11.787], [9.522, 5.794, 10.298], [2.011, 4.146, 6.244], [9.55, 8.606, 10.332], [1.316, 8.785, 7.741], [4.153, 4.334, 8.196], [1.818, 2.336, 12.03], [5.995, 3.208, 6.187], [0.04, 7.7, 5.732], [4.352, 5.691, 7.337], [1.304, 7.692, 12.382], [8.031, 4.403, 12.877], [7.597, 3.036, 6.081], [9.241, 5.176, 5.842], [3.035, 10.227, 9.267], [0.397, 1.958, 11.398], [7.174, 5.804, 12.821], [9.753, 3.099, 7.553], [8.088, 10.394, 11.201], [5.626, 4.54, 5.322], [3.855, 8.33, 7.636], [4.02, 8.399, 6.006], [4.667, 7.1, 5.27], [5.421, 1.825, 5.583], [1.115, 1.322, 7.762], [5.58, 0.065, 10.311], [2.792, 3.655, 7.597], [5.012, 0.698, 7.933], [2.661, 8.774, 8.658], [3.067, 4.83, 5.202], [4.014, 3.714, 12.142], [8.626, 5.834, 8.898], [0.425, 0.467, 18.211], [6.96, 6.187, 14.373], [2.246, 2.066, 23.797], [8.867, 1.509, 16.373], [3.926, 9.424, 19.706], [5.577, 8.264, 20.212], [7.496, 8.464, 23.37], [2.244, 5.878, 22.274], [0.495, 8.465, 23.372], [0.496, 3.214, 23.372], [7.496, 6.991, 21.982], [2.327, 0.393, 20.017], [0.495, 9.716, 21.787], [6.114, 1.377, 16.322], [0.496, 1.742, 21.982], [5.747, 7.319, 23.796], [0.496, 4.465, 21.789], [8.189, 5.368, 15.822], [9.243, 9.758, 23.743], [4.03, 0.057, 17.883], [2.296, 5.612, 19.968], [0.372, 8.085, 18.102], [9.244, 2.066, 23.795], [9.45, 3.063, 19.641], [3.996, 8.464, 23.373], [7.494, 1.741, 21.981], [9.071, 1.423, 18.421], [5.745, 5.877, 22.274], [5.931, 5.633, 20.151], [2.204, 3.051, 19.817], [2.192, 8.369, 19.74], [7.063, 7.649, 18.375], [2.245, 7.317, 23.798], [9.22, 0.334, 20.176], [5.744, 0.628, 22.271], [9.245, 7.317, 23.797], [5.628, 0.328, 20.068], [4.17, 7.913, 18.243], [3.993, 4.464, 21.791], [0.431, 9.474, 19.638], [7.495, 9.715, 21.786], [2.205, 7.173, 17.939], [3.993, 9.714, 21.788], [6.784, 2.05, 11.643], [2.243, 9.759, 23.746], [2.245, 0.629, 22.272], [0.496, 6.992, 21.983], [9.245, 0.629, 22.271], [5.745, 2.068, 23.796], [5.745, 4.509, 23.748], [5.724, 3.107, 19.89], [9.216, 5.603, 20.142], [7.495, 3.213, 23.372], [3.996, 1.742, 21.983], [0.948, 3.152, 17.587], [3.995, 6.99, 21.986], [7.493, 4.464, 21.789], [2.242, 4.508, 23.749], [7.578, 4.167, 19.623], [9.246, 5.878, 22.273], [7.34, 9.304, 19.77], [4.005, 2.694, 18.06], [0.283, 5.579, 18.11], [5.75, 1.558, 18.374], [4.014, 4.177, 19.615], [9.245, 4.507, 23.745], [9.137, 8.366, 19.837], [2.24, 1.612, 18.281], [5.746, 9.759, 23.745], [0.594, 4.295, 19.715], [9.123, 6.917, 18.382], [3.995, 3.213, 23.373], [5.508, 6.886, 18.905], [8.011, 2.669, 12.75], [2.202, 5.622, 16.429], [8.872, 7.16, 16.393], [7.466, 0.067, 18.254], [7.912, 5.213, 17.873], [2.311, 0.98, 16.218], [0.734, 5.471, 12.799], [4.416, 4.122, 15.727], [2.424, 8.599, 16.5], [10.026, 4.602, 15.478], [0.789, 4.641, 16.65], [7.236, 9.043, 15.571], [7.438, 2.647, 18.27], [7.209, 3.636, 15.665], [0.141, 10.407, 15.269], [3.32, 10.055, 16.236], [3.901, 1.075, 12.744]]}, "structure_after_r2SCAN": {"cell_angstrom": [10.5, 10.5, 29.0], "elements": "O O O O O Si O Si O O O O Si O Si O Si O Si O O O O Si O Si Si Si O Si O O O Si O Si Si O Si Si O O Si O O Si O Si O O O O O O O Si Si O O O O Si O O O O O O Si O O Si O O O O Hf O Hf Hf Hf Hf O O O O O O O Hf O O O O O O Hf O Hf Hf O O O O O O Hf O O O O Hf O Hf O O O Hf O Hf O O O O Hf O O O O O Hf Hf Hf O O Hf Hf O O Hf O Hf Hf Hf Ge Ge O O O O O Tl Tl O O Ge Tl O O Tl Ge O", "tags": "111010001010100110011111111010010001111111010010001100111010000001000010112111222221212221211121221211112122112121212222221122122212111112112112111111111111111111", "positions_angstrom": [[3.799, 1.969, 10.161], [2.557, 7.836, 9.952], [5.864, 5.623, 11.727], [7.817, 4.798, 7.968], [9.685, 2.564, 12.273], [1.522, 1.25, 6.217], [5.402, 3.393, 7.711], [4.64, 0.647, 6.348], [6.006, 10.15, 12.748], [2.52, 8.545, 5.397], [4.217, 4.744, 9.745], [1.077, 5.396, 6.698], [4.354, 0.629, 9.4], [9.558, 6.74, 7.929], [8.636, 4.002, 6.812], [9.473, 0.775, 9.056], [4.4, 10.078, 13.063], [3.071, 0.876, 6.103], [10.462, 2.067, 8.571], [4.261, 9.834, 14.666], [3.684, 8.926, 12.185], [7.588, 6.963, 9.529], [4.568, 5.54, 17.893], [8.715, 7.294, 10.683], [0.223, 0.4, 11.23], [2.656, 7.761, 11.599], [6.611, 0.456, 11.461], [1.106, 8.886, 6.114], [8.082, 7.101, 12.157], [4.436, 5.568, 5.716], [0.708, 10.421, 5.654], [0.405, 2.777, 9.933], [4.964, 9.688, 5.715], [10.241, 6.297, 6.51], [1.336, 2.779, 5.612], [7.399, 2.118, 15.529], [4.382, 5.111, 11.32], [7.632, 1.7, 13.948], [3.412, 2.28, 11.721], [9.474, 10.275, 10.374], [3.373, 6.268, 11.791], [9.506, 5.821, 10.304], [2.011, 4.146, 6.244], [9.559, 8.64, 10.316], [1.316, 8.785, 7.741], [4.153, 4.334, 8.196], [1.822, 2.391, 12.019], [5.995, 3.208, 6.187], [0.04, 7.7, 5.732], [4.352, 5.691, 7.337], [1.268, 7.738, 12.33], [7.973, 4.494, 12.756], [7.597, 3.036, 6.081], [9.241, 5.176, 5.842], [3.032, 10.223, 9.275], [0.4, 2.017, 11.387], [7.107, 5.886, 12.725], [9.753, 3.099, 7.553], [8.096, 10.421, 11.202], [5.626, 4.54, 5.322], [3.855, 8.33, 7.636], [4.02, 8.399, 6.006], [4.667, 7.1, 5.27], [5.421, 1.825, 5.583], [1.115, 1.322, 7.762], [5.582, 0.077, 10.283], [2.792, 3.655, 7.597], [5.012, 0.698, 7.933], [2.661, 8.774, 8.658], [3.067, 4.83, 5.202], [4.052, 3.719, 12.119], [8.626, 5.834, 8.898], [0.364, 0.554, 17.997], [6.83, 6.256, 14.264], [2.185, 2.188, 23.58], [8.807, 1.597, 16.185], [3.858, 9.51, 19.508], [5.513, 8.355, 20.003], [7.434, 8.586, 23.153], [2.183, 6.0, 22.058], [0.434, 8.587, 23.156], [0.434, 3.336, 23.155], [7.435, 7.113, 21.765], [2.272, 0.504, 19.805], [0.434, 9.838, 21.571], [6.053, 1.453, 16.142], [0.435, 1.865, 21.765], [5.685, 7.441, 23.579], [0.435, 4.588, 21.573], [8.12, 5.444, 15.655], [9.182, 9.88, 23.526], [3.996, 0.126, 17.694], [2.241, 5.734, 19.695], [0.295, 8.174, 17.917], [9.183, 2.188, 23.579], [9.395, 3.179, 19.428], [3.935, 8.586, 23.156], [7.433, 1.863, 21.765], [9.015, 1.531, 18.217], [5.683, 6.0, 22.057], [5.864, 5.744, 19.944], [2.136, 3.16, 19.608], [2.117, 8.48, 19.544], [6.996, 7.753, 18.155], [2.184, 7.439, 23.581], [9.167, 0.45, 19.969], [5.683, 0.75, 22.055], [9.184, 7.439, 23.581], [5.568, 0.427, 19.865], [4.082, 7.974, 18.051], [3.932, 4.586, 21.574], [0.357, 9.583, 19.436], [7.434, 9.837, 21.569], [2.117, 7.252, 17.77], [3.932, 9.836, 21.572], [6.79, 2.098, 11.509], [2.182, 9.881, 23.529], [2.183, 0.751, 22.056], [0.434, 7.114, 21.766], [9.184, 0.751, 22.054], [5.684, 2.19, 23.58], [5.683, 4.632, 23.531], [5.659, 3.21, 19.693], [9.154, 5.718, 19.931], [7.434, 3.335, 23.156], [3.934, 1.864, 21.766], [0.882, 3.239, 17.379], [3.934, 7.112, 21.769], [7.432, 4.587, 21.572], [2.181, 4.631, 23.532], [7.518, 4.267, 19.425], [9.184, 6.0, 22.056], [7.266, 9.405, 19.565], [3.942, 2.784, 17.862], [0.19, 5.66, 17.887], [5.686, 1.657, 18.182], [3.96, 4.274, 19.392], [9.183, 4.629, 23.529], [9.063, 8.479, 19.636], [2.17, 1.712, 18.066], [5.684, 9.881, 23.528], [0.533, 4.395, 19.503], [9.056, 7.023, 18.186], [3.934, 3.335, 23.157], [5.447, 6.977, 18.684], [7.989, 2.757, 12.631], [2.139, 5.713, 16.246], [8.834, 7.233, 16.185], [7.416, 0.165, 18.054], [7.846, 5.304, 17.68], [2.274, 1.063, 16.016], [0.722, 5.486, 12.744], [4.371, 4.239, 15.537], [2.32, 8.709, 16.339], [9.955, 4.682, 15.28], [0.73, 4.726, 16.44], [7.12, 9.127, 15.505], [7.376, 2.743, 18.087], [7.144, 3.709, 15.471], [0.064, 10.27, 15.206], [3.265, 10.132, 16.082], [3.886, 1.074, 12.675]]}, "run_times": ["melt and quench of 2 cells with the learned potential PET-MAD, 64 runs (162 atoms): 2,270 to 5,699 s each on 4 vCPUs (AMD EPYC, Intel Xeon).", "r²SCAN relaxation, 128 runs (162 atoms): 89 to 699 s each on 16 vCPUs (AMD EPYC, Intel Xeon).", "HSE06 single point, 4 runs (162 atoms): 408 to 1,136 s each on 16 vCPUs (AMD EPYC, Intel Xeon)."]}